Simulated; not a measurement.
{"formula": "ScRu2SiC", "space_group": "Cmcm", "property": "Bader charges", "method": {"name": "r²SCAN, with Bader's analysis of the density", "program": "our DFT code", "known_error": "In our tests on over 100 crystals, our DFT code's and VASP's mean charges of an element differed by 0.01 e in the median, and by about 0.3 e at most, in perchlorates, where our DFT code's match a calculation with all the electrons."}, "notes": ["A Bader charge is not an oxidation state: in a salt it's usually smaller, and in an alloy it also counts how the atoms share the space.", "Our own script averages the atoms' charges, and gives any maximum of the density on a bond between two like atoms of a non-metal or metalloid to those atoms.", "Electrons between the atoms, as in an electride, count as an atom's unless the density has a maximum there."], "caution": "The crystal's structure or ground state is in some doubt; see the notes after the results.", "values": {"mean_charges_e": {"Sc": 1.75, "Ru": -0.49, "Si": 0.43, "C": -1.21}, "mean_basin_volumes_Å3": {"Sc": 10.8, "Ru": 17.4, "Si": 12.5, "C": 12.6}}, "structure": {"cell": {"a": 3.616, "b": 11.155, "c": 6.994}, "sites": [["Sc", "4c", 0, 0.4579, 0.25], ["Ru", "8f", 0, 0.1615, 0.0532], ["Si", "4c", 0, 0.7344, 0.25], ["C", "4a", 0, 0, 0]], "relaxed_in": "r²SCAN", "starting_structure": "a calculated one from the Alexandria database"}, "ground_state": {"method": "r²SCAN", "program": "our DFT code", "energy_above_hull_meV_per_atom": 49, "magnetic_order": "none"}, "notes_on_the_results": {"notes": ["The remaining notes are on the crystal's structure and ground state.", "Started from a learned potential's guess instead, DFT relaxes the crystal into another form, with space group Cmcm and 13.52 Å³ per atom, which is 17 meV per atom lower, and which the energy above the hull doesn't count."]}, "run_times": {"this_property": ["Our DFT code, r²SCAN single point with Bader charges (10 atoms, 750 k-points): 43 s on 4 vCPUs (Intel Xeon)."]}}